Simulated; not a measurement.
{"formula": "Ca2Rh2Sn", "space_group": "P4/mbm", "property": "relaxed structure and formation energy", "method": {"name": "r²SCAN", "program": "dft", "known_error": "On alloys and other crystals with few anions or none in our tests, it missed measured formation enthalpies by 0.05 eV per atom and volumes by 1.5% on average. Its competing phases and elements may have used any of our builds. Put on one zero, their energies agreed within 0.13 meV per atom in nine of ten, but about one magnetic run in fifty ended in another state."}, "notes": ["A learned potential took the relaxation's first steps, and DFT finished it. No distortion of lower symmetry was looked for, except any that an order of spins or orbitals brings, so the crystal may be unstable against one.", "The values with spin–orbit coupling rest on a further run, with no atom moved. All the others leave it out.", "The hull is built from a list of measured and predicted phases of these elements, in the same method. Most of those were relaxed by a learned potential and then loosely by DFT, which in a few left the potential's cell as it was.", "In our tests the cohesive energies of 22 transition metals missed by 0.4 eV per atom on average, and a compound carries its elements' errors in proportion.", "The states at the Fermi level are averaged over about 0.1 eV.", "The formation energy is relative to fcc Ca, fcc Rh and grey Sn.", "r²SCAN puts grey tin, the reference for Sn, about 0.1 eV per atom too far below white tin, the metal (against the real difference in Mehl et al., arXiv:2010.07168). So a metal's formation energy can be about 0.1 eV too high for each Sn atom, as our fit to measured intermetallics also finds, with a wide scatter. That changes its energy above the hull only where elemental Sn is a competing phase."], "values": {"formation_energy_eV_per_atom": -0.582, "energy_above_hull_meV_per_atom": 85, "cohesive_energy_eV_per_atom": 4.24, "band_gap_eV": 0.0, "states_at_fermi_level_per_eV_per_atom": 0.67, "unenhanced_sommerfeld_coefficient_mJ_per_K2_per_mol_of_atoms": 1.59, "density_g_per_cm3": 6.25, "volume_Å3_per_atom": 21.51, "magnetic_order": "none", "formation_energy_with_spin_orbit_eV_per_atom": -0.579, "band_gap_with_spin_orbit_eV": 0.0, "states_at_fermi_level_with_spin_orbit_per_eV_per_atom": 0.67, "dimensions_of_bonding": 3, "is_polar": false, "nearest_neighbours_Å": {"Rh–Rh": 2.6, "Rh–Sn": 2.68, "Ca–Rh": 2.95}, "neighbours": {"Ca": "6 Rh (2 at 2.95 and 4 at 3.12 Å), 5 Ca (1 at 3.37 and 4 at 3.59 Å) and 4 Sn at 3.41 Å", "Rh": "1 Rh at 2.60 Å, 2 Sn at 2.68 Å and 6 Ca (2 at 2.95 and 4 at 3.12 Å)", "Sn": "4 Rh at 2.68 Å and 8 Ca at 3.41 Å [cuboctahedron]"}, "lowest_mixture_of_other_formulas": [{"formula": "Ca3Rh2Sn2", "space_group": "Pbcm", "share_of_atoms": 0.7, "formation_energy_eV_per_atom": -0.76, "structure_is_from": "Alexandria"}, {"formula": "CaRh2", "space_group": "P6_3/mmc", "share_of_atoms": 0.3, "formation_energy_eV_per_atom": -0.448, "structure_is_by_analogy": true}], "energy_above_that_mixture_meV_per_atom": 85}, "structure": {"cell": {"a": 6.868, "c": 4.56}, "sites": [["Ca", "4g", 0.1735, 0.6735, 0], ["Rh", "4h", 0.366, 0.866, 0.5], ["Sn", "2b", 0, 0, 0.5]], "relaxed_in": "r²SCAN", "before_relaxation": {"source": "a calculated one from the Open Quantum Materials Database", "space_group": "P4/mbm", "cell": {"a": 6.936, "c": 4.566}, "sites": [["Ca", "4g", 0.1725, 0.6725, 0], ["Rh", "4h", 0.3651, 0.8651, 0.5], ["Sn", "2b", 0, 0, 0.5]]}}, "notes_on_the_results": {"notes": ["Another structure of this formula, one from OQMD in space group C2/c, lies 81 meV per atom below the crystal. That structure has a formation energy of −0.663 eV per atom and 22.2 Å³ per atom, and is listed with 10 atoms in its primitive cell. On its own mesh of k-points, that structure's gap is zero in r²SCAN.", "No lower state came from starting with parallel or opposed spins. The first, coarse run had moments, which died in the relaxation."]}, "run_times": {"relaxation_and_ground_state": ["The learned potential PET-MAD, first guess at the structure, which DFT may not use (10 atoms): 17 s on 4 vCPUs (AMD EPYC).", "r²SCAN single point, 10 runs: from 5 s (10 atoms, 144 k-points, light settings) to 16 s (20 atoms, 72 k-points, spin-polarised, light settings) on 4 vCPUs (AMD EPYC), summing to 1.9 min.", "r²SCAN single point (20 atoms, 72 k-points, spin-polarised, light settings): 7 s on 16 vCPUs (Intel Xeon).", "r²SCAN relaxation, 2 runs (10 atoms, 180 k-points, spin-polarised, 5 steps): 7 to 16 s each on 16 vCPUs.", "r²SCAN single point with band energies (10 atoms, 192 k-points, bands at 128 k-points): 9 s on 16 vCPUs (Intel Xeon).", "r²SCAN single point with density of states (10 atoms, 108 k-points, 864-point k-mesh for the density of states): 18 s on 4 vCPUs (AMD EPYC).", "r²SCAN+SOC single point with density of states (10 atoms, 108 k-points, 864-point k-mesh for the density of states): 19 s on 16 vCPUs (AMD EPYC).", "Together these used 25 vCPU-minutes."]}}